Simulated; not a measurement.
{"formula": "BaSr2MgSi2O8", "space_group": "P-3m1", "property": "elastic stiffness", "method": {"name": "r²SCAN, from the stresses under strains of about 1% with the atoms relaxed, at 0 K", "program": "dft", "known_error": "In our tests of r²SCAN on semiconductors and insulators without moments, the bulk modulus was typically 6% from the measured one (167 crystals), and the shear modulus 4%, mostly too high (57)."}, "notes": ["The constants are the independent ones, in Voigt's notation, with x along a and y in the plane of a and b.", "The first three moduli are a polycrystal's, as Hill's means of Reuss's and Voigt's bounds, and they give the sound speeds and the Debye temperature. The hydrostatic bulk modulus is a single crystal's, in the limit of zero pressure. The minimum conductivity is Cahill's estimate of what vibrations alone would carry in the same solid fully disordered, at high temperature, and isn't the crystal's.", "An elastically stable crystal can still have unstable vibrations.", "The remaining notes are on the crystal's structure and ground state.", "The gap in r²SCAN is typically 20 to 30% too narrow, by our tests."], "structure": {"cell": {"a": 5.495, "c": 7.02}, "sites": [["Ba", "1a", 0, 0, 0], ["Sr", "2d", "1/3", "2/3", 0.338], ["Mg", "1b", 0, 0, 0.5], ["Si", "2d", "1/3", "2/3", 0.7706], ["O", "2d", "1/3", "2/3", 0.9987], ["O", "6i", 0.175, 0.825, 0.6773]], "relaxed_in": "r²SCAN", "starting_structure": "a calculated one from the Materials Project"}, "values": {"bulk_modulus_GPa": 110, "shear_modulus_GPa": 70.0, "young_modulus_GPa": 173, "poisson_ratio": 0.24, "elastically_stable": true, "elastic_constants_GPa": {"C11": 200, "C12": 68.2, "C13": 47.7, "C33": 270, "C44": 61.0, "C14": 0.6}, "density_g_per_cm3": 4.71, "hydrostatic_bulk_modulus_GPa": 110, "bulk_modulus_bounds_GPa": [110, 111], "shear_modulus_bounds_GPa": [68.6, 71.4], "universal_anisotropy_index": 0.21, "bulk_over_shear_modulus": 1.58, "young_moduli_along_x_y_z_GPa": [173, 173, 253], "linear_compressibilities_along_x_y_z_per_TPa": [3.28, 3.28, 2.54], "longitudinal_sound_speed_km_per_s": 6.57, "transverse_sound_speed_km_per_s": 3.85, "mean_sound_speed_km_per_s": 4.27, "debye_temperature_K": 539, "minimum_lattice_thermal_conductivity_W_per_m_K": 1.4}, "ground_state": {"method": "r²SCAN", "program": "dft", "energy_above_hull_meV_per_atom": 0, "magnetic_order": "none"}, "run_times": {"this_property": ["r²SCAN relaxation in a fixed cell for the elastic constants, 4 runs (14 atoms, 108 k-points, 6 steps): 15 to 35 s each on 16 vCPUs, summing to 93 s.", "r²SCAN relaxation in a fixed cell for the elastic constants (14 atoms, 108 k-points, 3 steps): 14 s on 4 vCPUs (AMD EPYC).", "Together these used 26 vCPU-minutes."]}}